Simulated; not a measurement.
{"formula": "P3N5", "space_group": "C2/c", "property": "surface energy and band edges", "of": {"face": "(1 0 -1)", "terminations": ["PN2, with P at 1.24 Å beneath it as cut", "P, with N at 0.14 Å beneath it as cut"]}, "method": {"name": "r²SCAN on a slab, with HSE06 for the band edges that are marked so", "program": "dft", "known_error": "We haven't tested such a face's values against measurement."}, "notes": ["The surface stress is rough: in our test on one face of a metal, it went from 0.8 to 1.9 N/m with the mesh and the thickness.", "The cut breaks 11.1 P–N (1.56 to 1.71 Å) bonds per nm², for the two new faces together.", "The slab's two sides differ, so its energy and stress are their means, and any pair of numbers is in the order of the terminations.", "The slab is bare and stoichiometric. A learned potential (PET-OMat) chose its cut and starting positions, from which r²SCAN relaxed it, with its middle held. A reconstruction may have been missed.", "The remaining notes are on the crystal's structure and ground state.", "A measured crystal that otherwise matches it is reported with a distortion to a lower symmetry, which the calculated one lacks.", "The gap in r²SCAN is typically 20 to 30% too narrow, by our tests."], "caution": "Some of these results are doubtful; see the notes after them.", "structure": {"cell": {"a": 8.132, "b": 5.863, "c": 9.182, "beta": 115.73}, "sites": [["P", "4e", 0, 0.4825, 0.25], ["P", "8f", 0.134, 0.204, 0.0551], ["N", "4a", 0, 0, 0], ["N", "8f", 0.1315, 0.3612, 0.1914], ["N", "8f", 0.1448, 0.3554, 0.9001]], "relaxed_in": "r²SCAN", "starting_structure": "a calculated one from the Materials Project", "slab": {"atoms": 80, "thickness_A": 18.2, "surface_cell": {"a": 5.86, "b": 9.25, "gamma": 90.0}}}, "values": {"mean_surface_energy_J_per_m2": 1.52, "ionisation_energy_eV": null, "electron_affinity_eV": null, "mean_tensile_surface_stress_averaged_over_directions_N_per_m": 0.5, "outer_atoms_move_out_from_slab_middle_A": [{"N": -0.32, "P": -0.65}, {"P": -0.77}]}, "ground_state": {"method": "r²SCAN", "program": "dft", "energy_above_hull_meV_per_atom": 0, "magnetic_order": "none"}, "notes_on_the_results": {"notes": ["Once relaxed, the slab seems to have an electric field inside, which tilts its levels from one face to the other. So its levels are unreliable, and aren't given as values.", "Relaxing forms new P–N bonds of 1.60 Å in place of severed ones.", "It moves P atoms by up to 1.4 Å, so the values are of a face that has rearranged, and may no longer end as it was cut.", "The slab has no gap, because its faces have states of their own or charge passes between them. Moments or a larger reconstruction could open a gap and lower the energy."]}, "run_times": {"this_property": ["The learned potential PET-OMat, first guess at the structure, which DFT may not use (16 atoms): 13 s on 4 vCPUs (AMD EPYC).", "The learned potential PET-OMat, screening and relaxations of candidate slabs, 3 runs (at most 128 atoms): from 2.9 min (1 face) to 13 min (13 faces) on 16 vCPUs (Intel Xeon), summing to 19 min.", "r²SCAN relaxation in a fixed cell, 7 runs (cell with vacuum): from 17 s (48 atoms, 6 k-points, 5 steps) to 1.8 min (80 atoms, 28 k-points, 7 steps) on 16 vCPUs (AMD EPYC), summing to 4.6 min.", "r²SCAN single point, 11 runs: from 10 s (48 atoms, 12 k-points, cell with vacuum) to 1.7 min (80 atoms, 60 k-points, cell with vacuum) on 16 vCPUs (AMD EPYC), summing to 6.7 min.", "r²SCAN single point, 4 runs: from 9 s (16 atoms, 84 k-points) to 33 s (48 atoms, 6 k-points, cell with vacuum) on 4 vCPUs (AMD EPYC), summing to 72 s.", "r²SCAN single point with band energies, 2 runs (80 atoms, 12 k-points, cell with vacuum): 33 s (bands at 18 k-points) and 40 s (bands at 29 k-points) on 16 vCPUs (AMD EPYC).", "r²SCAN single point with band energies, 2 runs (16 atoms, bands at 1 k-point): 6 s (30 k-points) and 6 s (48 k-points) on 4 vCPUs (AMD EPYC).", "HSE06 single point with band energies (16 atoms, 30 k-points, bands at 2 k-points): 9 s on 16 vCPUs (AMD EPYC).", "HSE06 single point, 3 runs (48 atoms, cell with vacuum): from 34 s (6 k-points) to 58 s (12 k-points) on 16 vCPUs (AMD EPYC), summing to 2.1 min.", "Together these used 9.1 vCPU-hours.", "These runs were for 3 cuts of its faces together."]}}